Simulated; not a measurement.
{"formula": "(BBrCl2)(BBr3)", "space_group": "Pm", "property": "electric field gradients and quadrupole couplings", "method": {"name": "r²SCAN+rVV10", "program": "dft", "known_error": "In our tests on 74 crystals, 83 quadrupole couplings of various elements lay typically 10% from the measured ones, and within 25% four times in five, though small ones can be far off."}, "notes": ["The gradients are for atoms at rest. Vzz is the tensor's principal value of largest size. A coupling is the size of eQVzz/h, for the isotope's tabulated quadrupole moment Q (Stone, IAEA, INDC(NDS)-0833, 2021). A site's number counts its element's sites in the structure's order.", "The remaining notes are on the crystal's structure and ground state.", "In a crystal of molecules, the gap in r²SCAN+rVV10 was typically 35 to 45% narrower than by G₀W₀ in our tests."], "values": {"sites": {"B1": {"Vzz_1e21_V_per_m2": 2.25, "asymmetry": 0.0, "isotope": "11B", "quadrupole_coupling_size_MHz": 2.21, "highest_NQR_line_MHz": 1.11}, "B2": {"Vzz_1e21_V_per_m2": 2.34, "asymmetry": 0.05, "isotope": "11B", "quadrupole_coupling_size_MHz": 2.3, "highest_NQR_line_MHz": 1.15}, "Br1": {"Vzz_1e21_V_per_m2": 46.0, "asymmetry": 0.51, "isotope": "79Br", "quadrupole_coupling_size_MHz": 343, "highest_NQR_line_MHz": 179}, "Br2": {"Vzz_1e21_V_per_m2": 46.3, "asymmetry": 0.5, "isotope": "79Br", "quadrupole_coupling_size_MHz": 346, "highest_NQR_line_MHz": 180}, "Br3": {"Vzz_1e21_V_per_m2": 46.3, "asymmetry": 0.5, "isotope": "79Br", "quadrupole_coupling_size_MHz": 345, "highest_NQR_line_MHz": 180}, "Br4": {"Vzz_1e21_V_per_m2": 46.9, "asymmetry": 0.49, "isotope": "79Br", "quadrupole_coupling_size_MHz": 350, "highest_NQR_line_MHz": 182}, "Cl1": {"Vzz_1e21_V_per_m2": 20.7, "asymmetry": 0.57, "Vzz_axis": "along c (towards a neighbouring B)", "isotope": "35Cl", "quadrupole_coupling_size_MHz": 40.8, "highest_NQR_line_MHz": 21.5}, "Cl2": {"Vzz_1e21_V_per_m2": 20.7, "asymmetry": 0.57, "Vzz_axis": "along a (towards a neighbouring B)", "isotope": "35Cl", "quadrupole_coupling_size_MHz": 40.8, "highest_NQR_line_MHz": 21.5}}}, "structure": {"cell": {"a": 6.291, "b": 6.605, "c": 6.312, "beta": 119.88}, "sites": [["B", "1a", 0, 0, 0], ["B", "1b", 0.3343, 0.5, 0.6717], ["Br", "1a", -0.015, 0, 0.6922], ["Br", "1a", 0.3087, 0, 0.2922], ["Br", "1a", 0.7057, 0, 0.0147], ["Br", "1b", 0.0219, 0.5, 0.3816], ["Cl", "1b", 0.3516, 0.5, 0.9556], ["Cl", "1b", 0.5998, 0.5, 0.651]], "relaxed_in": "r²SCAN+rVV10", "starting_structure": "a calculated one from the Open Quantum Materials Database"}, "ground_state": {"method": "r²SCAN+rVV10", "program": "dft", "energy_above_hull_meV_per_atom": 3, "magnetic_order": "none"}, "notes_on_the_results": {"notes": ["By Löwdin's projections, Cl1's p orbital along the axis of Vzz holds 1.47 electrons, and the two across it 1.86 each on average; Cl2's p orbital along the axis of Vzz holds 1.47 electrons, and the two across it 1.86 each on average. These counts move charge from anions to cations, so they compare only between sites with like neighbours, and to about 0.03 electron. In our tests such counts followed large changes of a gradient, but not always those of about 10%."]}, "run_times": {"this_property": ["r²SCAN+rVV10 single point with electric field gradients (8 atoms, 180 k-points): 31 s on 4 vCPUs (Intel Xeon).", "r²SCAN+rVV10 single point (8 atoms, 180 k-points): 43 s on 4 vCPUs (Intel Xeon).", "Together these used 4.9 vCPU-minutes."]}}